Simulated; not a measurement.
{"formula": "PbCuCmSe3", "space_group": "Cmcm", "property": "relaxed structure and formation energy", "method": {"name": "r²SCAN+rVV10", "program": "dft", "known_error": "On compounds of Pa to Cm in our tests, with or without rVV10, it missed over 50 measured formation enthalpies by 0.07 to 0.08 eV per atom and 147 volumes by 2.2% on average."}, "notes": ["DFT took every step of the relaxation. No distortion of lower symmetry was looked for, except any that an order of spins or orbitals brings, so the crystal may be unstable against one.", "The values with spin–orbit coupling rest on a further run, with no atom moved and the spins started along c. All the others leave it out. With Pa to Cm we haven't tested the coupling's effect on the formation energy against measurement, and it can differ much between functionals and between programs.", "The hull is built from a list of measured and predicted phases of these elements, in the same method. Most of those were relaxed by a learned potential and then loosely by DFT, which in a few left the potential's cell as it was.", "In our tests the cohesive energies of 22 transition metals missed by 0.4 eV per atom on average, and a compound carries its elements' errors in proportion.", "In our tests the cohesive energies of Th to Cm missed by up to 1 eV per atom.", "Without spin–orbit coupling, which lowers free atoms of Tl, Pb, Bi and Po, the cohesive energy is too high.", "The density takes Cm's mass number as 247.", "A label such as Se1 counts that element's sites, in the structure's order.", "Nearly all the compounds of Cm from which the hull is built are copies of like elements' compounds, so a missing competing phase is likelier than usual.", "Curium has no stable isotope, so this crystal is radioactive.", "Its gap is called direct or indirect in the zone of the magnetic cell, which is twice as large as the crystal's primitive cell and folds its bands.", "The gap in r²SCAN+rVV10 is typically 20 to 30% too narrow, by our tests.", "With spin–orbit coupling a gap in r²SCAN+rVV10 is usually too narrow, so it needn't be nearer the real one than the gap without.", "r²SCAN+rVV10 can choose the wrong magnetic order, or give one to a crystal that really has none."], "caution": "Some of these results are doubtful; see the notes after them.", "values": {"formation_energy_eV_per_atom": -1.122, "energy_above_hull_meV_per_atom": 13, "cohesive_energy_eV_per_atom": 4.37, "band_gap_eV": 1.55, "gap_is_direct": false, "least_direct_gap_eV": 1.58, "density_g_per_cm3": 8.52, "volume_Å3_per_atom": 24.52, "magnetic_order": "antiferromagnetic", "kind_of_order_is_decided_in_this_method": true, "net_moment_μB_per_formula_unit": 0.0, "formation_energy_with_spin_orbit_eV_per_atom": -1.071, "band_gap_with_spin_orbit_eV": 1.14, "dimensions_of_bonding": 3, "is_polar": false, "nearest_neighbours_Å": {"Cu–Se": 2.44, "Cm–Se": 2.89, "Pb–Se": 3.11}, "neighbours": {"Pb": "6 Se (4 at 3.11 and 2 at 3.15 Å) and 2 Cu at 3.50 Å [PbSe₆ trigonal prism; 2 more Se at 3.78 Å]", "Cu": "4 Se (2 at 2.44 and 2 at 2.51 Å), 4 Cm at 3.40 Å and 2 Pb at 3.50 Å [CuSe₄ tetrahedron, angles 104 to 111°]", "Cm": "6 Se (2 at 2.89 and 4 at 2.90 Å) [CmSe₆ octahedron]", "Se1": "2 Cu at 2.51 Å (108° apart), 2 Cm at 2.89 Å and 2 Pb at 3.15 Å", "Se2": "1 Cu at 2.44 Å, 2 Cm at 2.90 Å and 2 Pb at 3.11 Å"}, "lowest_mixture_of_other_formulas": [{"formula": "CuCmSe2", "space_group": "P2_1/c", "share_of_atoms": 0.667, "formation_energy_eV_per_atom": -1.368, "structure_is_by_analogy": true}, {"formula": "PbSe", "space_group": "Fm-3m", "share_of_atoms": 0.333, "formation_energy_eV_per_atom": -0.669, "structure_is_from": "the Materials Project"}], "energy_above_that_mixture_meV_per_atom": 13}, "structure": {"cell": {"a": 4.073, "b": 13.451, "c": 10.742}, "sites": [["Pb", "4c", 0, 0.2426, 0.25], ["Cu", "4c", 0, 0.5308, 0.25], ["Cm", "4a", 0, 0, 0], ["Se", "4c", 0, 0.9212, 0.25], ["Se", "8f", 0, 0.3573, 0.5709]], "relaxed_in": "r²SCAN+rVV10", "before_relaxation": {"source": "a guess, made by putting other elements into another crystal's structure, with its cell estimated from like compounds, by learned potentials and a fit to DFT's volumes", "space_group": "Cmcm", "cell": {"a": 4.113, "b": 13.476, "c": 10.917}, "sites": [["Pb", "4c", 0, 0.2406, 0.25], ["Cu", "4c", 0, 0.5285, 0.25], ["Cm", "4a", 0, 0, 0], ["Se", "4c", 0, 0.9192, 0.25], ["Se", "8f", 0, 0.3591, 0.5716]]}}, "notes_on_the_results": {"notes": ["Through its 6 Se, Pb shares faces with 2 Pb, edges with 3 Cu and 2 Cm, and corners with 2 Cu and 8 Cm. Through its 4 Se, Cu shares edges with 3 Pb and 4 Cm, and corners with 2 Pb and 2 Cu (Cu–Se–Cu 108°). Through its 6 Se, Cm shares edges with 2 Pb, 4 Cu and 2 Cm, and corners with 8 Pb and 2 Cm (Cm–Se–Cm 137°).", "The formation energy is relative to fcc Pb, fcc Cu, antiferromagnetic distorted double hcp Cm and trigonal Se.", "Another structure of this formula, one built by analogy with a form of PbTbCuSe₃, in space group Pnma, lies 2 meV per atom below the crystal, which counts as a tie, and has nearly the same volume.", "The relaxed crystal is itself among the listed phases, one built by analogy with a form of PbLuCuSe₃.", "Its band edges weren't searched for again with spin–orbit coupling, so its gap with that may be too wide."]}, "run_times": {"relaxation_and_ground_state": ["r²SCAN+rVV10 single point, 10 runs (spin-polarised): from 18 s (12 atoms, 24 k-points, light settings) to 42 s (24 atoms, 15 k-points, light settings) on 4 vCPUs (AMD EPYC), summing to 4.8 min.", "r²SCAN+rVV10 single point, 4 runs (24 atoms, spin-polarised): from 13 s (12 k-points, light settings) to 7.1 min (72 k-points) on 16 vCPUs, summing to 8.5 min.", "r²SCAN+rVV10 relaxation, 3 runs (spin-polarised): from 34 s (12 atoms, 144 k-points, 2 steps) to 2.3 min (12 atoms, 48 k-points, 10 steps) on 16 vCPUs, summing to 4.7 min.", "r²SCAN+rVV10 relaxation (24 atoms, 72 k-points, spin-polarised, 4 steps): 4.4 min on 32 vCPUs (AMD EPYC).", "r²SCAN+rVV10 single point with band energies, 4 runs (24 atoms, spin-polarised): from 52 s (72 k-points, bands at 10 k-points) to 91 s (72 k-points, bands at 69 k-points) on 16 vCPUs, summing to 4.5 min.", "r²SCAN+rVV10+SOC single point with band energies (24 atoms, 12 k-points, bands at 13 k-points): 5.1 min on 16 vCPUs (AMD EPYC).", "Together these used 8.8 vCPU-hours."]}}